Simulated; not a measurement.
{"formula": "Ca8Al2Ge", "space_group": "Immm", "property": "magnetic ground state among collinear orders", "method": {"name": "r²SCAN", "program": "dft", "known_error": "On metals with no moment on V to Ni or in an f shell in our tests, it told rightly whether a magnet has a net moment or is an antiferromagnet in 4 of 7, gave moments to 7 of 18 that have no magnetic order, and made weak magnets' moments several times too large. Its competing phases and elements may have used any of our builds. Put on one zero, their energies agreed within 0.13 meV per atom in nine of ten, but about one magnetic run in fifty ended in another state."}, "notes": ["The moments are spins alone, and a site's is that within a sphere whose radius is about 0.4 of its atom's shortest bond.", "A label such as Ca1 counts that element's sites, in the structure's order.", "The polarisation is averaged over about 0.1 eV."], "caution": "Some of these results are doubtful; see the notes after them.", "structure": {"cell": {"a": 5.429, "b": 7.375, "c": 16.953}, "sites": [["Ca", "4g", 0, 0.2528, 0], ["Ca", "4i", 0, 0, 0.1971], ["Ca", "8l", 0, 0.2364, 0.3654], ["Al", "4j", 0.5, 0, 0.3185], ["Ge", "2b", 0, 0.5, 0.5]], "relaxed_in": "r²SCAN", "starting_structure": "a calculated one from the Alexandria database"}, "values": {"magnetic_order": "ferromagnetic", "kind_of_order_is_decided_in_this_method": false, "net_moment_μB_per_formula_unit": 1.51, "magnetisation_T": 0.052, "site_moments_μB": {"Ca1": 0.09, "Ca2": 0.09, "Ca3": 0.05, "Ge": -0.04}, "spin_polarisation_at_fermi_level_percent": 28, "list_of_orders": [{"order": "parallel spins", "energy_meV_per_magnetic_atom": 0}, {"order": "no moments", "energy_meV_per_magnetic_atom": 8.1}]}, "ground_state": {"method": "r²SCAN", "program": "dft", "energy_above_hull_meV_per_atom": 85}, "notes_on_the_results": {"notes": ["By their coarse meshes of k-points, the list's energies can be several meV off.", "The magnetic order is undecided, since a rougher run with opposed spins, which are slight within the atomic spheres, ended near or below parallel spins and wasn't followed up. The values are for the lowest of the other states. DFT often gives a metal weak moments that the real one lacks, so this one's may not be real.", "No state is clearly lower than this one, of those found from seven collinear starts. The list's distances and energies, per Ca, are from rougher runs with fewer k-points, on the structure relaxed from parallel spins. With the two compared states relaxed and with the full k-points, the best other state lies 8.3 meV per Ca higher. One rougher run, whose opposed spins are slight within the atomic spheres, ended 0.3 meV per Ca below parallel spins, and isn't counted among the other states. So parallel spins may lead by less or not at all."]}}